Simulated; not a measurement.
{"material": "Si₀.₇₅Ge₀.₂₅/Si₀.₈₁₂₅Ge₀.₁₂₅Sn₀.₀₆₂₅ on Si(001)", "family": "junctions of silicon, germanium and tin", "design": {"substrate": "Si", "face": "001", "first": "Si0.75Ge0.25", "second": "Si0.8125Ge0.125Sn0.0625"}, "junction": "Si₀.₇₅Ge₀.₂₅/Si₀.₈₁₂₅Ge₀.₁₂₅Sn₀.₀₆₂₅ on Si(001)", "substrate": "Si", "face": "001", "method": "VASP. Each layer is strained to the substrate's lattice and relaxed in r²SCAN+rVV10. Its band edges are HSE06's, plus the shift that spin–orbit coupling gives the valence edge in r²SCAN. A superlattice of the two, relaxed in r²SCAN, lines them up. An alloy's conduction edge is the centre of its lowest unfolded valley. Its valence edge comes from the centre of its cell's three top levels, split again by the standard three-band formula, with its parents' calculated splitting under this strain and the cell's own strength of spin–orbit coupling.", "check_against_measurements": {"summary": "Against 19 measured junctions on (001), the barrier for holes missed by 0.10 eV on average, which passed narrowly. Most were measured by only one laboratory each, 17 have pure silicon as one side, and only three differ in tin, by up to 10%. The four barriers for electrons all join silicon to alloys with at most 35% germanium, so those in germanium-rich or tin alloys are unchecked, as are junctions of germanium with its tin alloys, the (110) face and the gaps.", "properties": {"barrier for holes": {"bar": "met", "least_change_taken_as_resolved": "0.2 eV"}, "barrier for electrons": {"bar": "missed, with only four measured junctions against the six needed, though those were 0.05 eV off on average", "least_change_taken_as_resolved": "0.2 eV"}}}, "limits": "The atoms are at rest and the interfaces abrupt. Each layer is taken as coherent and uniform, whether or not it could be grown so. This method's gaps are mostly too small, by up to about 0.3 eV in cubic III–V compounds, 0.5 in cubic II–VI ones and 0.9 in ZnO, so it can close a narrow gap that is really open. Against the centre of the top levels in cells of 256 atoms, in r²SCAN without spin–orbit coupling, an alloy's valence edge was mostly within 0.04 eV, but up to 0.12 too low in alloys of very unlike anions, whose highest, partly localised level lay up to 0.18 above it. The small cell also mixes the valleys, so the conduction edge can lie 0.3 eV above the cell's lowest level, and is then uncertain by about 0.1.", "definition": "A barrier is the step in energy that a carrier meets in passing from the first layer into the second, as the mean of the superlattice's two interfaces. For electrons it is the second layer's conduction edge less the first's, and for holes the first layer's valence edge less the second's.", "barriers_eV": {"HSE06": {"electrons": -0.063, "holes": -0.101}, "HSE06 with spin–orbit coupling": {"electrons": -0.063, "holes": -0.115}}, "alignment_as_calculated": "of type I, with both carriers in the second layer, though its smaller barrier is near enough to zero for the method's error to change the type", "first_layer": {"material": "Si0.75Ge0.25", "cell": "one special quasirandom structure of 32 atoms", "unstrained_a_by_Vegards_law_A": 5.486, "mean_strain_in_plane_percent": -0.98, "strain_along_growth_axis_percent": 0.56, "mean_tensile_stress_in_plane_GPa": -1.6, "mean_bond_lengths_A": {"Ge–Ge": 2.42, "Si–Ge": 2.38, "Si–Si": 2.348}, "band_gap_eV": {"HSE06": 0.975, "HSE06 with spin–orbit coupling": 0.935}, "HSE06_valleys_above_conduction_edge_eV": {"Δ": [0.0, 0.0, 0.12], "X": [0.1, 0.12, 0.21], "L": [0.86, 0.87, 0.86, 0.87], "Γ": [2.13]}, "splitting_of_top_two_valence_bands_from_its_parents_under_this_strain_eV": 0.054, "small_cells_own_highest_level_above_the_valence_edge_eV": -0.001, "structure_before_relaxing": {"cell_A": [[7.682, 0.0, 0.0], [0.0, 7.682, 0.0], [0.0, 0.0, 11.074]], "symbols": ["Si", "Si", "Si", "Ge", "Ge", "Si", "Si", "Si", "Si", "Si", "Si", "Si", "Ge", "Si", "Ge", "Si", "Si", "Si", "Si", "Si", "Ge", "Si", "Si", "Si", "Si", "Ge", "Ge", "Si", "Si", "Ge", "Si", "Si"], "positions_A": [[0.0, 0.0, 0.692], [1.92, 0.0, 2.076], [1.92, 1.92, 3.461], [0.0, 1.92, 4.845], [0.0, 0.0, 6.229], [1.92, 0.0, 7.614], [1.92, 1.92, 8.998], [0.0, 1.92, 10.382], [0.0, 3.841, 0.692], [1.92, 3.841, 2.076], [1.92, 5.762, 3.461], [0.0, 5.762, 4.845], [0.0, 3.841, 6.229], [1.92, 3.841, 7.614], [1.92, 5.762, 8.998], [0.0, 5.762, 10.382], [3.841, 0.0, 0.692], [5.762, 0.0, 2.076], [5.762, 1.92, 3.461], [3.841, 1.92, 4.845], [3.841, 0.0, 6.229], [5.762, 0.0, 7.614], [5.762, 1.92, 8.998], [3.841, 1.92, 10.382], [3.841, 3.841, 0.692], [5.762, 3.841, 2.076], [5.762, 5.762, 3.461], [3.841, 5.762, 4.845], [3.841, 3.841, 6.229], [5.762, 3.841, 7.614], [5.762, 5.762, 8.998], [3.841, 5.762, 10.382]]}, "structure_after_relaxing": {"cell_A": [[7.682, 0.0, 0.0], [0.0, 7.682, 0.0], [0.0, 0.0, 11.033]], "symbols": ["Si", "Si", "Si", "Ge", "Ge", "Si", "Si", "Si", "Si", "Si", "Si", "Si", "Ge", "Si", "Ge", "Si", "Si", "Si", "Si", "Si", "Ge", "Si", "Si", "Si", "Si", "Ge", "Ge", "Si", "Si", "Ge", "Si", "Si"], "positions_A": [[0.004, 0.008, 0.696], [1.928, -0.003, 2.059], [1.948, 1.92, 3.406], [0.002, 1.912, 4.779], [0.003, -0.018, 6.235], [1.925, 0.024, 7.614], [1.925, 1.92, 8.973], [0.011, 1.918, 10.343], [0.024, 3.835, 0.669], [1.924, 3.845, 2.053], [1.925, 5.763, 3.429], [0.031, 5.769, 4.81], [0.024, 3.858, 6.206], [1.948, 3.817, 7.593], [1.928, 5.762, 8.978], [-0.015, 5.765, 10.369], [3.837, 0.003, 0.69], [5.754, 0.023, 2.045], [5.732, 1.9, 3.431], [3.836, 1.936, 4.802], [3.838, 0.006, 6.212], [5.757, -0.003, 7.631], [5.759, 1.901, 8.999], [3.832, 1.914, 10.348], [3.818, 3.839, 0.665], [5.759, 3.816, 2.037], [5.758, 5.783, 3.456], [3.81, 5.745, 4.829], [3.817, 3.833, 6.185], [5.732, 3.844, 7.61], [5.755, 5.782, 9.005], [3.857, 5.769, 10.373]]}}, "second_layer": {"material": "Si0.8125Ge0.125Sn0.0625", "cell": "one special quasirandom structure of 32 atoms", "unstrained_a_by_Vegards_law_A": 5.528, "mean_strain_in_plane_percent": -1.74, "strain_along_growth_axis_percent": 1.15, "mean_tensile_stress_in_plane_GPa": -2.9, "mean_bond_lengths_A": {"Ge–Ge": 2.444, "Ge–Sn": 2.554, "Si–Ge": 2.376, "Si–Si": 2.348, "Si–Sn": 2.516}, "band_gap_eV": {"HSE06": 0.811, "HSE06 with spin–orbit coupling": 0.757}, "HSE06_valleys_above_conduction_edge_eV": {"Δ": [0.0, 0.0, 0.24], "X": [0.04, 0.04, 0.35], "L": [0.96, 0.96, 0.93, 0.96], "Γ": [2.08]}, "splitting_of_top_two_valence_bands_from_its_parents_under_this_strain_eV": 0.081, "small_cells_own_highest_level_above_the_valence_edge_eV": 0.055, "structure_before_relaxing": {"cell_A": [[7.682, 0.0, 0.0], [0.0, 7.682, 0.0], [0.0, 0.0, 11.24]], "symbols": ["Sn", "Si", "Si", "Sn", "Si", "Si", "Si", "Ge", "Si", "Si", "Si", "Si", "Si", "Si", "Si", "Si", "Ge", "Si", "Si", "Ge", "Si", "Si", "Si", "Ge", "Si", "Si", "Si", "Si", "Si", "Si", "Si", "Si"], "positions_A": [[0.0, 0.0, 0.702], [1.92, 0.0, 2.107], [1.92, 1.92, 3.512], [0.0, 1.92, 4.917], [0.0, 0.0, 6.322], [1.92, 0.0, 7.727], [1.92, 1.92, 9.132], [0.0, 1.92, 10.537], [0.0, 3.841, 0.702], [1.92, 3.841, 2.107], [1.92, 5.762, 3.512], [0.0, 5.762, 4.917], [0.0, 3.841, 6.322], [1.92, 3.841, 7.727], [1.92, 5.762, 9.132], [0.0, 5.762, 10.537], [3.841, 0.0, 0.702], [5.762, 0.0, 2.107], [5.762, 1.92, 3.512], [3.841, 1.92, 4.917], [3.841, 0.0, 6.322], [5.762, 0.0, 7.727], [5.762, 1.92, 9.132], [3.841, 1.92, 10.537], [3.841, 3.841, 0.702], [5.762, 3.841, 2.107], [5.762, 5.762, 3.512], [3.841, 5.762, 4.917], [3.841, 3.841, 6.322], [5.762, 3.841, 7.727], [5.762, 5.762, 9.132], [3.841, 5.762, 10.537]]}, "structure_after_relaxing": {"cell_A": [[7.682, 0.0, 0.0], [0.0, 7.682, 0.0], [0.0, 0.0, 11.184]], "symbols": ["Sn", "Si", "Si", "Sn", "Si", "Si", "Si", "Ge", "Si", "Si", "Si", "Si", "Si", "Si", "Si", "Si", "Ge", "Si", "Si", "Ge", "Si", "Si", "Si", "Ge", "Si", "Si", "Si", "Si", "Si", "Si", "Si", "Si"], "positions_A": [[-0.0, -0.02, 0.716], [2.028, -0.029, 2.198], [2.028, 1.949, 3.407], [0.0, 1.92, 4.895], [0.0, -0.118, 6.386], [1.938, -0.031, 7.709], [1.938, 1.939, 9.016], [-0.0, 2.034, 10.382], [-0.0, 3.872, 0.699], [1.936, 3.875, 2.067], [1.936, 5.738, 3.545], [0.0, 5.755, 4.911], [0.0, 3.953, 6.385], [1.952, 3.868, 7.681], [1.952, 5.738, 9.086], [-0.0, 5.654, 10.385], [3.841, -0.052, 0.694], [5.654, -0.029, 2.198], [5.654, 1.949, 3.407], [3.841, 1.945, 4.919], [3.841, -0.028, 6.302], [5.744, -0.031, 7.709], [5.744, 1.939, 9.016], [3.841, 1.944, 10.467], [3.841, 3.884, 0.689], [5.746, 3.875, 2.067], [5.746, 5.738, 3.545], [3.841, 5.742, 4.922], [3.841, 3.872, 6.305], [5.73, 3.868, 7.681], [5.73, 5.738, 9.086], [3.841, 5.732, 10.465]]}}, "superlattice_before_relaxing": {"cell_A": [[7.682, 0.0, 0.0], [0.0, 7.682, 0.0], [0.0, 0.0, 33.325]], "symbols": ["Si", "Si", "Si", "Ge", "Ge", "Si", "Si", "Si", "Si", "Si", "Si", "Si", "Ge", "Si", "Ge", "Si", "Si", "Si", "Si", "Si", "Ge", "Si", "Si", "Si", "Si", "Ge", "Ge", "Si", "Si", "Ge", "Si", "Si", "Si", "Si", "Si", "Ge", "Si", "Si", "Si", "Si", "Si", "Si", "Si", "Si", "Si", "Ge", "Ge", "Si", "Sn", "Si", "Si", "Sn", "Si", "Si", "Si", "Ge", "Si", "Si", "Si", "Si", "Si", "Si", "Si", "Si", "Ge", "Si", "Si", "Ge", "Si", "Si", "Si", "Ge", "Si", "Si", "Si", "Si", "Si", "Si", "Si", "Si", "Sn", "Si", "Si", "Sn", "Si", "Si", "Si", "Si", "Ge", "Si", "Si", "Ge", "Si", "Si", "Si", "Si"], "positions_A": [[0.004, 0.008, 0.696], [1.928, 7.679, 2.059], [1.948, 1.92, 3.406], [0.002, 1.912, 4.779], [0.003, 7.664, 6.235], [1.925, 0.024, 7.614], [1.925, 1.92, 8.973], [0.011, 1.918, 10.343], [0.024, 3.835, 0.669], [1.924, 3.845, 2.053], [1.925, 5.763, 3.429], [0.031, 5.769, 4.81], [0.024, 3.858, 6.206], [1.948, 3.817, 7.593], [1.928, 5.762, 8.978], [7.667, 5.765, 10.369], [3.837, 0.003, 0.69], [5.754, 0.023, 2.045], [5.732, 1.9, 3.431], [3.836, 1.936, 4.802], [3.838, 0.006, 6.212], [5.757, 7.679, 7.631], [5.759, 1.901, 8.999], [3.832, 1.914, 10.348], [3.818, 3.839, 0.665], [5.759, 3.816, 2.037], [5.758, 5.783, 3.456], [3.81, 5.745, 4.829], [3.817, 3.833, 6.185], [5.732, 3.844, 7.61], [5.755, 5.782, 9.005], [3.857, 5.769, 10.373], [0.004, 0.008, 11.729], [1.928, 7.679, 13.092], [1.948, 1.92, 14.44], [0.002, 1.912, 15.812], [0.024, 3.835, 11.703], [1.924, 3.845, 13.086], [1.925, 5.763, 14.462], [0.031, 5.769, 15.843], [3.837, 0.003, 11.723], [5.754, 0.023, 13.078], [5.732, 1.9, 14.464], [3.836, 1.936, 15.835], [3.818, 3.839, 11.698], [5.759, 3.816, 13.07], [5.758, 5.783, 14.489], [3.81, 5.745, 15.862], [7.682, 7.662, 17.266], [2.028, 7.653, 18.747], [2.028, 1.949, 19.956], [0.0, 1.92, 21.444], [0.0, 7.564, 22.936], [1.938, 7.651, 24.259], [1.938, 1.939, 25.565], [7.682, 2.034, 26.931], [0.0, 3.872, 17.248], [1.936, 3.875, 18.617], [1.936, 5.738, 20.094], [0.0, 5.755, 21.46], [0.0, 3.953, 22.934], [1.952, 3.868, 24.23], [1.952, 5.738, 25.636], [0.0, 5.654, 26.935], [3.841, 7.631, 17.244], [5.654, 7.653, 18.747], [5.654, 1.949, 19.956], [3.841, 1.945, 21.469], [3.841, 7.654, 22.851], [5.744, 7.651, 24.259], [5.744, 1.939, 25.565], [3.841, 1.944, 27.017], [3.841, 3.884, 17.239], [5.746, 3.875, 18.617], [5.746, 5.738, 20.094], [3.841, 5.742, 21.471], [3.841, 3.872, 22.855], [5.73, 3.868, 24.23], [5.73, 5.738, 25.636], [3.841, 5.732, 27.015], [7.682, 7.662, 28.449], [2.028, 7.653, 29.931], [2.028, 1.949, 31.14], [0.0, 1.92, 32.628], [0.0, 3.872, 28.432], [1.936, 3.875, 29.8], [1.936, 5.738, 31.278], [0.0, 5.755, 32.644], [3.841, 7.631, 28.428], [5.654, 7.653, 29.931], [5.654, 1.949, 31.14], [3.841, 1.945, 32.652], [3.841, 3.884, 28.422], [5.746, 3.875, 29.8], [5.746, 5.738, 31.278], [3.841, 5.742, 32.655]]}, "superlattice_after_relaxing": {"cell_A": [[7.682, 0.0, 0.0], [0.0, 7.682, 0.0], [0.0, 0.0, 33.325]], "symbols": ["Si", "Si", "Si", "Ge", "Ge", "Si", "Si", "Si", "Si", "Si", "Si", "Si", "Ge", "Si", "Ge", "Si", "Si", "Si", "Si", "Si", "Ge", "Si", "Si", "Si", "Si", "Ge", "Ge", "Si", "Si", "Ge", "Si", "Si", "Si", "Si", "Si", "Ge", "Si", "Si", "Si", "Si", "Si", "Si", "Si", "Si", "Si", "Ge", "Ge", "Si", "Sn", "Si", "Si", "Sn", "Si", "Si", "Si", "Ge", "Si", "Si", "Si", "Si", "Si", "Si", "Si", "Si", "Ge", "Si", "Si", "Ge", "Si", "Si", "Si", "Ge", "Si", "Si", "Si", "Si", "Si", "Si", "Si", "Si", "Sn", "Si", "Si", "Sn", "Si", "Si", "Si", "Si", "Ge", "Si", "Si", "Ge", "Si", "Si", "Si", "Si"], "positions_A": [[0.002, -0.113, 0.764], [1.951, 7.653, 2.069], [1.949, 1.913, 3.401], [-0.0, 1.907, 4.772], [0.002, 7.669, 6.242], [1.919, 0.03, 7.623], [1.919, 1.915, 8.985], [0.011, 1.913, 10.353], [0.034, 3.949, 0.747], [1.935, 3.873, 2.099], [1.948, 5.771, 3.481], [0.031, 5.775, 4.825], [0.025, 3.853, 6.209], [1.945, 3.809, 7.607], [1.924, 5.765, 8.982], [7.666, 5.767, 10.381], [3.836, -0.025, 0.654], [5.73, -0.01, 2.054], [5.731, 1.895, 3.415], [3.838, 1.934, 4.8], [3.839, 0.021, 6.237], [5.763, 7.684, 7.642], [5.764, 1.895, 9.012], [3.831, 1.899, 10.345], [3.81, 3.877, 0.7], [5.749, 3.85, 2.068], [5.732, 5.79, 3.51], [3.808, 5.746, 4.891], [3.818, 3.819, 6.208], [5.736, 3.838, 7.626], [5.759, 5.787, 9.012], [3.858, 5.782, 10.372], [0.006, 0.011, 11.741], [1.92, 7.683, 13.116], [1.962, 1.946, 14.444], [0.007, 2.034, 15.791], [0.023, 3.828, 11.703], [1.946, 3.836, 13.051], [1.931, 5.73, 14.437], [0.033, 5.652, 15.796], [3.836, 0.005, 11.747], [5.763, 0.029, 13.096], [5.721, 1.919, 14.475], [3.833, 1.942, 15.872], [3.817, 3.835, 11.657], [5.736, 3.804, 13.04], [5.756, 5.758, 14.461], [3.813, 5.733, 15.829], [7.694, 7.66, 17.301], [2.04, 7.657, 18.77], [2.035, 1.951, 19.972], [-0.005, 1.919, 21.439], [-0.001, 7.563, 22.928], [1.936, 7.652, 24.25], [1.935, 1.938, 25.555], [7.681, 2.032, 26.919], [0.006, 3.87, 17.282], [1.946, 3.872, 18.632], [1.944, 5.737, 20.102], [-0.002, 5.756, 21.453], [-0.002, 3.953, 22.925], [1.948, 3.868, 24.223], [1.949, 5.74, 25.625], [-0.001, 5.658, 26.923], [3.827, 7.647, 17.234], [5.641, 7.651, 18.743], [5.647, 1.947, 19.953], [3.846, 1.947, 21.477], [3.843, 7.655, 22.852], [5.747, 7.651, 24.251], [5.747, 1.939, 25.554], [3.842, 1.944, 27.0], [3.836, 3.869, 17.23], [5.737, 3.878, 18.621], [5.737, 5.739, 20.095], [3.843, 5.742, 21.48], [3.843, 3.874, 22.859], [5.734, 3.869, 24.225], [5.733, 5.739, 25.624], [3.843, 5.732, 26.995], [7.677, 7.663, 28.439], [2.032, 7.652, 29.902], [2.031, 1.949, 31.099], [0.009, 1.916, 32.59], [-0.001, 3.873, 28.411], [1.934, 3.878, 29.772], [1.936, 5.739, 31.247], [0.005, 5.76, 32.616], [3.846, 7.629, 28.406], [5.649, 7.655, 29.921], [5.649, 1.957, 31.123], [3.828, 1.959, 32.624], [3.841, 3.886, 28.402], [5.746, 3.876, 29.777], [5.745, 5.732, 31.258], [3.835, 5.735, 32.626]]}, "run_times": ["r²SCAN+rVV10 relaxation of a strained layer in VASP, 2 runs (32 atoms): 1,002 to 1,500 s each on 16 vCPUs (AMD EPYC, Intel Xeon).", "r²SCAN and HSE06 levels of a strained layer in VASP, 2 runs (32 atoms): 1,113 to 1,385 s each on 16 vCPUs (AMD EPYC, Intel Xeon).", "r²SCAN levels of a strained layer, without and with spin–orbit coupling, in VASP, 2 runs (32 atoms): 451 to 541 s each on 16 vCPUs (AMD EPYC, Intel Xeon).", "r²SCAN relaxation of the superlattice in VASP (96 atoms): 597 s on 60 vCPUs (AMD EPYC)."]}